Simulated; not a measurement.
{"formula": "Nd6IrO12", "space_group": "R-3", "property": "relaxed structure and formation energy", "method": {"name": "r²SCAN", "program": "our DFT code", "known_error": "On compounds of trivalent lanthanides with 4f in the core in our tests, it missed measured volumes by 1.5% and five formation enthalpies by 0.1 eV per atom on average. Its competing phases and elements may have used any of our builds. Put on one zero, their energies agreed within 0.13 meV per atom in nine of ten, but about one magnetic run in fifty ended in another state."}, "notes": ["A learned potential took the relaxation's first steps, and DFT finished it. No distortion of lower symmetry was looked for, except any that an order of spins or orbitals brings, so the crystal may be unstable against one.", "The values with spin–orbit coupling rest on a further run, with no atom moved and the spins started along c. All the others leave it out.", "The hull is built from a list of measured and predicted phases of these elements, in the same method. Most of those were relaxed by a learned potential and then loosely by DFT, which in a few left the potential's cell as it was.", "A label such as O1 counts that element's sites, in the structure's order.", "The formation energy is relative to double hcp Nd, fcc Ir and O₂ molecules.", "Our list of phases has no other structure of this formula, so none was compared.", "Nd is calculated as trivalent, with its 4f electrons held in the core, so their moment and levels are left out. Its PAW file is pslibrary's, regenerated with an added f projector that was set by agreement with VASP.", "Holding 4f in the core leaves false steps in formation energy from one lanthanide to the next. In our tests against measurement, and relative to La₂O₃, the sesquioxides in plain r²SCAN are bound too weakly by 0.4 eV for each Pr, 0.25 for Nd and 0.1 for Sm, and too strongly by up to 0.1 for Tb to Er and 0.2 for Tm. Gd's and Lu's, with 4f in the valence, are 0.15 and 0.2 too weak on that scale. The steps are smaller in alloys. The energy above the hull mostly cancels these steps. A frozen 4f shell overstates the lanthanides' contraction. In our r²SCAN tests against measured cells, insulators' volumes were typically 2% too large with Pr or Nd and 1 to 2% too small with Dy to Tm, against 0.5% too large with Y, La or Lu.", "Its gap is called direct or indirect in the zone of the magnetic cell, which is twice as large as the crystal's primitive cell and folds its bands.", "With spin–orbit coupling a gap in r²SCAN is usually too narrow, so it needn't be nearer the real one than the gap without.", "Its values with spin–orbit coupling are our DFT code's without it, plus the changes that VASP finds in r²SCAN, since our DFT code can't add it with our PAW files that hold 4f electrons in the core.", "The magnetic orders were compared without spin–orbit coupling, which is strong on Ir, and can change which is lowest.", "r²SCAN can choose the wrong magnetic order, or give one to a crystal that really has none."], "caution": "Some of these results are doubtful; see the notes after them.", "structure": {"cell": {"a": 10.141, "c": 9.726}, "sites": [["Nd", "18f", 0.0468, 0.257, 0.6455], ["Ir", "3a", 0, 0, 0], ["O", "18f", 0.0373, 0.2264, 0.4038], ["O", "18f", 0.0425, 0.1804, 0.8926]], "relaxed_in": "r²SCAN", "before_relaxation": {"source": "a calculated one from the Alexandria database", "space_group": "R-3", "cell": {"a": 10.196, "c": 9.779}, "sites": [["Nd", "18f", 0.0459, 0.2563, 0.6452], ["Ir", "3a", 0, 0, 0], ["O", "18f", 0.0367, 0.226, 0.4035], ["O", "18f", 0.0411, 0.1816, 0.8922]]}}, "values": {"formation_energy_eV_per_atom": -3.071, "energy_above_hull_meV_per_atom": 0, "band_gap_eV": 1.1, "gap_is_direct": true, "least_direct_gap_eV": 1.1, "density_g_per_cm3": 7.19, "volume_Å3_per_atom": 15.2, "magnetic_order_without_4f_moments": "antiferromagnetic", "kind_of_order_is_decided_in_this_method": true, "net_moment_without_4f_moments_μB_per_formula_unit": 0.0, "formation_energy_with_spin_orbit_eV_per_atom": -3.064, "band_gap_with_spin_orbit_eV": 0.92, "dimensions_of_bonding": 3, "is_polar": false, "nearest_neighbours_Å": {"Ir–O": 1.96, "Nd–O": 2.3}, "neighbours": {"Nd": "7 O at 2.30 to 2.71 Å", "Ir": "6 O at 1.96 Å [IrO₆ octahedron, angles 86 to 94°]", "O1": "4 Nd at 2.30 to 2.37 Å", "O2": "1 Ir at 1.96 Å and 3 Nd (1 at 2.52, 1 at 2.55 and 1 at 2.71 Å)"}, "shortest_distances_of_other_pairs_Å": {"Nd–Ir": 3.7, "Nd–Nd": 3.71}, "lowest_mixture_of_other_formulas": [{"formula": "Nd3IrO7", "space_group": "P2_1/c", "share_of_atoms": 0.579, "formation_energy_eV_per_atom": -2.813, "structure_is_from": "the Materials Project"}, {"formula": "Nd2O3", "space_group": "Ia-3", "share_of_atoms": 0.263, "formation_energy_eV_per_atom": -3.616, "structure_is_from": "the Materials Project"}, {"formula": "Nd2O2(O2)", "space_group": "C2/m", "share_of_atoms": 0.158, "formation_energy_eV_per_atom": -3.077, "structure_is_from": "the Materials Project"}], "energy_above_that_mixture_meV_per_atom": -5}, "notes_on_the_results": {"notes": ["Through its 7 O, Nd shares edges with 8 Nd and 1 Ir, and corners with 2 Nd and 1 Ir. Through its 6 O, Ir shares edges with 6 Nd, and corners with 6 Nd.", "The relaxed crystal is itself among the listed phases, one from Alexandria.", "In VASP's r²SCAN, the gap with spin–orbit coupling is 0.94 eV, against 1.11 eV without it. Its band edges weren't searched for again with spin–orbit coupling, so its gap with that may be too wide.", "Without a U, the gap in r²SCAN of a compound with moments on an open d shell can be several times too narrow."]}, "run_times": {"relaxation_and_ground_state": ["The learned potential PET-OMat, first guess at the structure, which DFT may not use (19 atoms): 7 s on 4 vCPUs (Intel Xeon).", "Our DFT code, r²SCAN single point, 6 runs (19 atoms): from 9 s (54 k-points, light settings) to 55 s (160 k-points, spin-polarised) on 4 vCPUs, summing to 2.5 min.", "Our DFT code, r²SCAN single point, 4 runs (38 atoms, spin-polarised): from 16 s (3×3×3 k-mesh, light settings) to 3.4 min (80 k-points) on 16 vCPUs (Intel Xeon), summing to 4.6 min.", "Our DFT code, r²SCAN relaxation (19 atoms, 54 k-points, spin-polarised, 6 steps): 43 s on 4 vCPUs (Intel Xeon Platinum 8488C).", "Our DFT code, r²SCAN single point with band energies, 2 runs (38 atoms, 80 k-points, spin-polarised): 57 s (bands at 67 k-points) and 2.9 min (bands at 96 k-points) on 16 vCPUs."]}}